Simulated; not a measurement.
{"formula": "La2Ni2Cu3", "space_group": "C2/m", "property": "optical response and colour of a metal", "method": {"name": "r²SCAN", "program": "dft", "known_error": "In our tests on 21 metals, its reflectance near 633 nm missed the measured one by 4 percentage points in the median, but by 19 to 28 in copper, TiN and AuAl₂, and in an earlier test by 38 in VN."}, "notes": ["The spectrum is that of independent particles, without local fields or spin–orbit coupling. The free electrons' damping isn't calculated, but taken as 0.1 eV. The transitions between bands are smeared by 0.1 eV, and their lifetimes, which would smooth peaks and dips, are left out.", "A reflectance is a flat surface's at normal incidence, and the colour is that of its mirror reflection in daylight. They and ε are means over polarisations. The film is free-standing and has that mean ε, and the sunlight is AM1.5G. The sphere is far smaller than the wavelength, and a value for a range is a mean over photon energy.", "r²SCAN puts the filled d bands of Cu too high, so any transitions from them begin too low, in a true metal by some tenths of an eV. r²SCAN misplaces the f levels of La, so the transitions from or to them are unreliable.", "The lowest plasmon is taken as the first energy at which ε₁ rises through zero with an ε₂ under 2, or under 5 if that zero is sharp. The strongest peak of energy loss can lie far higher. Over 8 eV ε₁ often grazes zero, so the plasmon can be many eV wide, and another zero could have counted. Its energy hasn't been tested against measurement."], "structure": {"cell": {"a": 10.169, "b": 4.108, "c": 6.552, "beta": 103.14}, "sites": [["La", "4i", 0.3323, 0, 0.2958], ["Ni", "4i", 0.0604, 0, 0.3686], ["Cu", "2a", 0, 0, 0], ["Cu", "4i", 0.4067, 0, 0.8214]], "relaxed_in": "r²SCAN", "starting_structure": "a calculated one from the Alexandria database"}, "values": {"unscreened_plasma_energy_of_free_electrons_eV": 3.42, "least_unscreened_plasma_energy_over_polarisations_eV": 2.6, "polarisation_of_plasmon_and_onset": "in the direction in which the crystal conducts best", "lowest_plasmon_eV": 11.09, "interband_onset_eV": null, "reflectance_percent": {"450 nm": 53, "550 nm": 57, "633 nm": 59, "650 nm": 59}, "permittivity_at_633_nm": {"ε1": -4.7, "ε2": 19}, "interband_ε2": {"0.5 eV": 70, "0.75 eV": 49, "1 eV": 39, "1.25 eV": 32, "1.5 eV": 27, "2 eV": 19, "3 eV": 13, "5 eV": 5.1}, "plasmonic_quality_−ε1/ε2_at_633_nm": 0.25, "colour_CIELAB": {"L*": 80, "a*": 1, "b*": 4, "C*": 4}, "sunlight_absorbed_by_an_opaque_piece_percent": 39, "daylight_through_a_10_nm_film_percent": 26, "width_of_hyperbolic_range_eV": 0.0, "absorption_of_a_small_sphere_in_water_um2_per_um3": {"400 to 700 nm": 17, "700 to 1350 nm": 4.7}, "mean_interband_ε2_from_800_to_2500_nm": 41}, "ground_state": {"method": "r²SCAN", "program": "dft", "energy_above_hull_meV_per_atom": 28, "magnetic_order": "none"}, "notes_on_the_results": {"notes": ["The free electrons' plasma energy is 3.42 eV (3.9 along b, 3.6 perpendicular to the ab plane and 2.6 along a). The plasmon is given for light polarised in the direction in which the crystal conducts best. With the transitions between bands, the lowest plasmon lies at 11.09 eV, where that polarisation's ε₁ rises through zero and ε₂, with the free electrons' part, is 1.1.", "For light polarised in the direction in which the crystal conducts best, the ε₂ of the transitions between bands is already over 1 at 0.3 eV, the lowest energy that is looked at, so no onset is given. A clear window, in which it stays under 1 just above the plasmon, is looked for only where the plasmon lies under 5 eV.", "At 633 nm, by axis, ε is −10 + 20i along b, −7.5 + 18i perpendicular to the ab plane and 3.5 + 19i along a. Depending on the polarisation, the reflectance runs from 50 to 65%, a contrast of 15 points.", "The absorption of a small sphere of it in water has no strong, clear peak between 0.5 and 5 eV, but rises to 103 μm² per μm³ by 5 eV. The sphere's plasmon needs ε₁ near −3.5 and a small ε₂.", "From 0.47 eV to 3.14 eV, ε₁ is negative for one polarisation and positive for another. But to count as hyperbolic it has to be larger in size than ε₂ in both, and no such range is 0.05 eV wide. Within that stretch it comes nearest at 0.92 eV, where ε is −16 + 41i along b and 8.5 + 35i along a."]}, "run_times": {"this_property": ["r²SCAN single point with independent-particle optics (7 atoms, 512 k-points, 256-point k-mesh for the optics, 133 bands, k·p interpolation between the k-points): 3.0 min on 4 vCPUs (Intel Xeon)."]}}